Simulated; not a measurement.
{"series": "B on Sb's site in different crystals", "what_changes": "the host, in order of its band gap", "about": "These values are gathered from the members' own records, and the series may have further members that aren't given here. A pair of members is compared in the methods that have both. The methods disagree on it if two put it in opposite orders, each by more than any stated margin, and it's otherwise too close to tell if one is within that margin. Signs are counted likewise. A percentage is null where the mean size is within the margin. Agreement between methods doesn't show that they're right.", "quantities": [{"quantity": "the acceptor level, at which it turns negative, in eV above the valence-band top", "methods_and_checks": ["Each member is one guest atom in a supercell at one k-point, corrected for the cell's size, and usually by a larger cell in r²SCAN, which in narrow gaps has four. With VASP its structures were searched for in PBEsol and relaxed in r²SCAN, with rVV10 where that is named. The hybrids HSE06 and DD-RSH-CAM, in our DFT code, start mainly from those and from each other's, and r²SCAN's levels are set against HSE06's band edges, so the three aren't independent. Spin–orbit coupling is left out. Where an element has several sites, members may be on different ones. A value that isn't settled is left out, and the members' own records have further doubts. On 104 measured levels r²SCAN was 14% of the gap off on average, which passed our mark. It missed on 3d metals on a site and in Ge. On 105 measured levels HSE06 was 13% of the gap off on average, which passed our mark. It missed on 3d metals on a site, on interstitials and in Ge. On 98 measured levels DD-RSH-CAM was 16% of the gap off on average, which passed our mark. It missed on 3d metals on a site, on interstitials, in Ge, on single acceptors, on interstitial hydrogen and on 3d metals. The tests of the method as it's run here weren't blind: the calculation, and our rules for which values count, were refined after results on those cases had been seen, though nothing was fitted to them. In earlier blind tests against measurement, all three passed our mark on hydrogen and missed it on single donors, and r²SCAN passed it on 3d metals and missed it on single acceptors. A level in the gap is never negative, so the tally of signs says nothing here."], "members": [{"member": "InSb (F-43m)", "note": "A hydrogen-like model gives it in each method.", "r²SCAN+rVV10": 0.02, "HSE06": 0.02, "DD-RSH-CAM": 0.02}, {"member": "Sb2Te3 (R-3m)", "note": "None is counted, though there may be one, in each method."}, {"member": "BiSbTe3 (P2/m)", "note": "None is counted, though there may be one, in each method."}, {"member": "GaSb (F-43m)", "note": "A hydrogen-like model gives it in each method.", "r²SCAN+rVV10": 0.02, "HSE06": 0.02, "DD-RSH-CAM": 0.02}, {"member": "GaAlSb2 (P-4m2)", "note": "A hydrogen-like model gives it in each method.", "r²SCAN+rVV10": 0.02, "HSE06": 0.02, "DD-RSH-CAM": 0.02}, {"member": "Al2SbAs (P-4m2)", "note": "A spread carrier makes it less sure in HSE06 and DD-RSH-CAM. It isn't settled in r²SCAN+rVV10. It has no larger supercell.", "HSE06": 0.0, "DD-RSH-CAM": 0.09}, {"member": "Sb2Se3 (Pnma)", "note": "It is (0/−2) in each method.", "r²SCAN+rVV10": 1.24, "HSE06": 1.32, "DD-RSH-CAM": 1.28}, {"member": "Al8SbAs7 (F-43m)", "note": "A spread carrier makes it less sure in HSE06 and DD-RSH-CAM. It isn't settled in r²SCAN.", "HSE06": 0.13, "DD-RSH-CAM": 0.23}, {"member": "AlSb (F-43m)", "note": "A hydrogen-like model gives it in each method.", "r²SCAN+rVV10": 0.06, "HSE06": 0.06, "DD-RSH-CAM": 0.06}, {"member": "Sb2S3 (Pnma)", "note": "It is (0/−2) in each method.", "r²SCAN+rVV10": 1.45, "HSE06": 1.42, "DD-RSH-CAM": 1.42}], "agreement": {"margin": 0.05, "all methods": {"on_each_member's_sign": {"agree": 4, "disagree": 0, "too_close_to_tell": 4}, "on_each_pair's_order": {"agree": 18, "disagree": 0, "too_close_to_tell": 10}}, "DD-RSH-CAM against HSE06": {"on_each_member's_sign": {"agree": 4, "disagree": 0, "too_close_to_tell": 4}, "on_each_pair's_order": {"agree": 18, "disagree": 0, "too_close_to_tell": 10}, "mean_difference": 0.0187, "mean_absolute_difference_as_percent_of_the_mean_size": 7.7, "mean_absolute_difference_in_changes_between_members_as_percent_of_their_mean_size": 8.5}, "r²SCAN+rVV10 against HSE06": {"on_each_member's_sign": {"agree": 3, "disagree": 0, "too_close_to_tell": 3}, "on_each_pair's_order": {"agree": 9, "disagree": 0, "too_close_to_tell": 6}, "mean_difference": -0.00833, "mean_absolute_difference_as_percent_of_the_mean_size": 3.8, "mean_absolute_difference_in_changes_between_members_as_percent_of_their_mean_size": 5.0}}}, {"quantity": "formation energy from the elements at 0 K, with the Fermi level in mid-gap, in eV", "methods_and_checks": ["The guest comes from its element at 0 K, and any atom that it replaces returns to its own, so no compound limits their chemical potentials. The Fermi level is in the middle of HSE06's gap, and each method has its own lowest charge there. The elements have r²SCAN's structures and magnetic orders in each method, but for weak moments and moves worth under 0.05 eV, and any change that r²SCAN found in a larger supercell is added in each. Unless it's noted otherwise, the r²SCAN and rev-vdW-DF2 values are VASP's, shifted by our DFT code's difference from it on single points in r²SCAN. The HSE06 value comes from the same code and supercells as its levels, with no dispersion forces. The rev-vdW-DF2 value comes from single points in VASP on r²SCAN's structures and spins, at each charge within 0.5 eV of the lowest in r²SCAN. HSE06's and rev-vdW-DF2's formation energies haven't been checked against measurements."], "members": [{"member": "InSb (F-43m)", "r²SCAN+rVV10": 2.97, "HSE06": 3.06, "rev-vdW-DF2": 2.44}, {"member": "Sb2Te3 (R-3m)", "r²SCAN+rVV10": 1.88, "HSE06": 1.82, "rev-vdW-DF2": 1.97}, {"member": "BiSbTe3 (P2/m)", "r²SCAN+rVV10": 1.98, "HSE06": 1.9, "rev-vdW-DF2": 2.1}, {"member": "GaSb (F-43m)", "r²SCAN+rVV10": 1.8, "HSE06": 1.82, "rev-vdW-DF2": 1.24}, {"member": "GaAlSb2 (P-4m2)", "r²SCAN+rVV10": 2.17, "HSE06": 2.2, "rev-vdW-DF2": 1.59}, {"member": "Al2SbAs (P-4m2)", "note": "It has no larger supercell.", "r²SCAN+rVV10": 2.54, "HSE06": 2.54, "rev-vdW-DF2": 1.96}, {"member": "Sb2Se3 (Pnma)", "r²SCAN+rVV10": 1.15, "HSE06": 1.04, "rev-vdW-DF2": 1.28}, {"member": "Al4Sb3As (P-43m)", "note": "It has no larger supercell.", "r²SCAN+rVV10": 2.48, "HSE06": 2.49, "rev-vdW-DF2": 1.9}, {"member": "Al8SbAs7 (F-43m)", "r²SCAN": 2.24, "HSE06": 2.29, "rev-vdW-DF2": 1.68}, {"member": "AlSb (F-43m)", "r²SCAN+rVV10": 2.1, "HSE06": 2.1, "rev-vdW-DF2": 1.53}, {"member": "Sb2S3 (Pnma)", "r²SCAN+rVV10": 0.43, "HSE06": 0.3, "rev-vdW-DF2": 0.52}], "agreement": {"margin": 0.1, "all methods": {"on_each_member's_sign": {"agree": 11, "disagree": 0}, "on_each_pair's_order": {"agree": 38, "disagree": 8, "too_close_to_tell": 9}}, "rev-vdW-DF2 against HSE06": {"on_each_member's_sign": {"agree": 11, "disagree": 0}, "on_each_pair's_order": {"agree": 38, "disagree": 8, "too_close_to_tell": 9}, "mean_difference": -0.305, "mean_absolute_difference_as_percent_of_the_mean_size": 23.1, "mean_absolute_difference_in_changes_between_members_as_percent_of_their_mean_size": 50.1}, "r²SCAN+rVV10 against HSE06": {"on_each_member's_sign": {"agree": 10, "disagree": 0}, "on_each_pair's_order": {"agree": 40, "disagree": 0, "too_close_to_tell": 5}, "mean_difference": 0.023, "mean_absolute_difference_as_percent_of_the_mean_size": 2.8, "mean_absolute_difference_in_changes_between_members_as_percent_of_their_mean_size": 9.2}}}]}